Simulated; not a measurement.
{"formula": "LuH3", "space_group": "P-3c1", "property": "plasma frequency and Fermi velocity", "method": {"name": "r²SCAN", "program": "The DFT code and BoltzTraP2 26.3.1", "known_error": "In our tests on 28 metals, its plasma frequencies missed the measured ones by 13% in the median and were mostly too high, most of all in the magnets Fe and FeSn, at 1.7 and 2.6 times the measured."}, "caution": "Some of these results are doubtful; see the notes after them.", "values": {"plasma_frequency_eV": null, "rms_fermi_velocity_1e5_m_per_s": null, "resistivity_times_mean_free_path_1e-16_ohm_m2": null}, "structure": {"cell": {"a": 6.101, "c": 6.387}, "sites": [["Lu", "6f", 0.3381, 0, 0.25], ["H", "2a", 0, 0, 0.25], ["H", "4d", "1/3", "2/3", 0.1883], ["H", "12g", 0.0345, 0.3546, 0.9104]], "relaxed_in": "r²SCAN", "starting_structure": "a calculated one from the Materials Project"}, "ground_state": {"method": "r²SCAN", "program": "dft", "energy_above_hull_meV_per_atom": 0, "magnetic_order": "none"}, "notes_on_the_results": {"notes": ["The sums over the Fermi surface are at 300 K, without spin–orbit coupling. The plasma frequency is Drude's, unscreened. All electrons are taken to have one mean free path λ, which isn't calculated. Correlations that make electrons heavier are left out. The figures below failed a check, so they are only a guide, and aren't given as values.", "The plasma frequency is 0.77 eV in the ab plane and 0.76 along c, with a root mean square of 0.77. The root-mean-square velocity is 3.84 × 10⁵ m/s. On their own k-mesh, these sums have 0.013 states per eV and atom at the Fermi level.", "The resistivity times λ is 344 × 10⁻¹⁶ Ω m² in the ab plane and 351 along c, with a harmonic mean of 346.", "With under 0.02 states per eV and atom at the Fermi level the sums are unsure, since the k-meshes may miss or misjudge such small pockets of carriers. The valence and conduction bands overlap by next to nothing, if at all, so the number of carriers depends strongly on the temperature.", "These figures aren't quite converged: between the two densest k-meshes that were used, the lowest, the middle and the highest plasma frequency differ by 0.03, 0.04 and 0.04 eV, and their root mean square by 4%.", "These figures fail our check of the slopes at some points, where the interpolated ones are about 8% too shallow.", "The remaining notes are on the crystal's structure and ground state.", "The ground state's bands, in r²SCAN, touch or overlap only slightly, and that functional can close a real gap."]}, "run_times": {"this_property": ["r²SCAN single point with band energies, 45 runs (24 atoms, 288 k-points): from 9 s (bands at 62 k-points) to 31 s (bands at 710 k-points) on 16 vCPUs (AMD EPYC), summing to 18 min.", "BoltzTraP2, band interpolation and Boltzmann transport, 5 runs (24 atoms, 2 bands): from 2 s (131 irreducible k-points) to 26 s (2,083 irreducible k-points) on 4 vCPUs (AMD EPYC), summing to 39 s.", "BoltzTraP2, band interpolation and Boltzmann transport, 2 runs (24 atoms, 2 bands): 3.0 min (6,569 irreducible k-points) and 18 min (14,906 irreducible k-points) on 32 vCPUs (AMD EPYC).", "Together these used 16 vCPU-hours."]}}